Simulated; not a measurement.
{"material": "amorphous Si₂N₂O", "defect": "interstitial Ni", "method": "These results are calculated by density functional theory, in the hybrid HSE06 unless a key names another functional. The film is modelled by 6 periodic cells, with no surface, which were chosen from 32 for a low energy, a wide gap and few dangling bonds. First the learned potential PET-MAD-S 1.6 quenched 1 from the melt at about 60 K/ps, with springs to keep hot anions from pairing; learned NEP potentials quenched 5 from the melt at about 4 K/ps and a chosen density, with springs against gas molecules, and the learned PET-MAD-S 1.6 annealed those. r²SCAN then aged each by keeping whichever of over 100 local disturbances lowered it, and r²SCAN+rVV10 relaxed it to zero stress. Plain r²SCAN then relaxed its atoms once more. Each site is a random hollow of a cell. The film only relaxes about the defect, and isn't melted or annealed with it, so an impurity that was there during growth may be bonded otherwise. The search can move the defect by a bond or more, and to another place at each charge. Our plane-wave PAW DFT code relaxed each charge at fixed volume and spin, first in r²SCAN (500 eV) from distorted starts and from the neighbouring charges' structures, and then in HSE06 (450 eV) from the best of those, at the k-point (¼, ¼, ¼), with Γ too for the band edges. Spin–orbit coupling and zero-point motion are left out. Charged cells have Kumagai and Oba's correction, and vertical levels that of Gake et al., both in our own code, with the film's dielectric constants from perturbation theory in r²SCAN, at Γ in one to three of its cells.", "known_error": "In our tests, mostly on vacancies, H and main-group guests in oxides and nitrides, a site's thermodynamic level in HSE06 moved by 0.05 eV in VASP at the same structures (root mean square), by 0.2 in a cell four times as large, and by 0.2 with 60% more starts, which moved a mean of six sites by 0.1. Most hardly moved, and a few by 1 eV or more. Those starts moved HSE06's vertical levels by 0.4 eV, and formation energies in both HSE06 and r²SCAN by 0.2, apart from two sites in Si₃N₄. Where we compared them, HSE06's gaps of such cells lay from about 1.5 eV under measured ones (SiO₂ and AlN) to about 1 over (Nb₂O₅), so whether a level near an edge is in a real film's gap isn't settled.", "check_against_measurements": "We found no measured level of an identified defect in an amorphous nitride. In HSE06, eleven vertical levels in amorphous oxides were 0.9 eV from measured absorption, photoemission and detrapping energies (root mean square), which misses our bar of 0.6, though an absorption also has the attraction that these leave out. The error in a change was 1.2 eV, against 2.1 for predicting none. HSE06's thermodynamic levels in two silicate glasses failed against redox potentials in melts: under 80% of pairs were in order, and changes were worse than predicting none. A melt compensates each charge and these cells don't, and the errors follow the defect's charge, by about 1 eV for each unit.", "definitions": "A level is the Fermi level at which two relaxed charges are equal in energy, whatever barrier lies between them. A vertical level keeps the atoms of its first charge, and has no attraction between electron and hole. Each method's edges are its own highest filled and lowest empty levels of the same cell with nothing added. They can be tail states, and they and the film's own traps can lie on the miscoordinated atoms that a fast quench leaves. U is the level at which a charge gains an electron less that at which it loses one. It is given only at sites where every carrier is on or beside the defect, and the spin on the Ni changes in both steps with no bond between anions made or broken, so its mean needn't be the difference of the mean levels. A carrier counts as spread if under about half of it lies in a sphere of 15 atoms' volume. So small a cell can't hold a shallow, hydrogen-like state. A state with no unpaired electron is spin-restricted. Each method has its own state of each charge, which is the lowest that it found, except that one with a spread carrier has to be 0.7 eV lower to count, and one with a carrier trapped elsewhere 0.5 eV. Charges that weren't tried can be lower, as the film itself can trap further carriers. A bond is any contact within 0.45 Å of the covalent radii's sum that no third atom bridges at over 80°. Formation energies have the Fermi level at the method's own valence edge, and exchange atoms with fcc Ni. They leave out what the glass itself gained, where undoing the defect shows a gain. If the Ni held all the change, its formal valence would be the charge. An atom's spin or share is that in its Voronoi cell.", "charges_tried": ["+2", "+1", "0"], "charges_left_out_as_too_large_for_the_cell": ["+4", "+3"], "site": "2 of 6", "place_angstrom": [9.04, 2.75, 10.27], "the_host_cells_atoms_by_number_of_bonds_in_r2scan": {"N": {"3": 44}, "O": {"2": 21, "3": 1}, "Si": {"4": 43, "5": 1}}, "structure_before_relaxing_made_from_the_r2scan_host": {"lattice_angstrom": [[11.263, -0.016, 0.034], [-0.017, 10.903, 0.056], [0.034, 0.056, 10.665]], "positions_angstrom": {"N1": [6.02, 0.72, 3.54], "N2": [8.65, 7.94, 7.77], "N3": [4.71, 7.51, 4.01], "N4": [7.74, 3.04, 8.18], "N5": [6.32, 3.41, 5.76], "N6": [2.37, 7.29, 5.45], "N7": [6.5, 10.7, 0.97], "N8": [9.62, 5.68, 1.91], "N9": [10.69, 3.6, 8.2], "N10": [6.73, 6.62, 5.93], "N11": [1.25, 10.53, 1.09], "N12": [2.36, 8.03, 0.31], "N13": [1.79, 3.39, 8.07], "N14": [4.74, 6.95, 9.86], "N15": [2.64, 7.97, 8.29], "N16": [6.69, 5.69, 8.48], "N17": [4.61, 8.49, 6.54], "N18": [7.08, 6.24, 0.83], "N19": [3.99, 10.61, 2.2], "N20": [11.16, 1.14, 9.6], "N21": [6.16, 3.87, 10.51], "N22": [10.05, 3.63, 3.53], "N23": [0.13, 8.1, 6.72], "N24": [7.45, 0.67, 6.04], "N25": [9.88, 1.01, 4.5], "N26": [3.45, 3.3, 0.99], "N27": [0.91, 2.76, 0.24], "N28": [10.05, 10.53, 7.37], "N29": [9.3, 9.41, 5.38], "N30": [0.41, 9.38, 9.29], "N31": [7.08, 8.58, 10.02], "N32": [9.05, 10.04, 9.87], "N33": [0.37, 3.45, 5.36], "N34": [3.88, 5.75, 7.33], "N35": [4.93, 4.99, 4.56], "N36": [2.87, 6.47, 2.73], "N37": [0.07, 6.18, 4.13], "N38": [4.34, 9.75, 10.13], "N39": [4.14, 2.52, 3.79], "N40": [4.3, 4.11, 8.98], "N41": [4.5, 10.82, 5.25], "N42": [9.05, 2.83, 6.14], "N43": [6.81, 9.15, 4.66], "N44": [0.33, 7.7, 1.61], "O45": [0.87, 5.58, 6.73], "O46": [2.13, 9.99, 6.81], "O47": [8.67, 4.71, 10.08], "O48": [5.34, 8.25, 1.4], "O49": [2.15, 9.01, 3.32], "O50": [10.62, 1.09, 1.84], "O51": [9.45, 7.24, 10.31], "O52": [1.65, 5.37, 0.57], "O53": [4.24, 11.06, 7.78], "O54": [6.55, 0.19, 8.98], "O55": [9.15, 7.69, 3.39], "O56": [7.66, 3.94, 2.01], "O57": [3.64, 3.22, 6.32], "O58": [5.13, 4.85, 2.14], "O59": [8.9, 5.35, 7.1], "O60": [8.79, 10.11, 2.89], "O61": [8.21, 1.54, 2.19], "O62": [2.38, 0.68, 3.57], "O63": [4.5, 1.57, 9.88], "O64": [5.68, 2.27, 1.63], "O65": [7.86, 5.13, 4.17], "O66": [1.39, 3.97, 2.74], "Si67": [9.17, 3.78, 7.54], "Si68": [4.98, 9.83, 1.1], "Si69": [5.76, 7.96, 5.31], "Si70": [3.78, 10.08, 6.59], "Si71": [7.27, 4.25, 9.29], "Si72": [7.35, 10.28, 10.2], "Si73": [10.47, 6.95, 2.75], "Si74": [2.31, 10.43, 2.49], "Si75": [4.16, 0.69, 3.67], "Si76": [7.44, 2.35, 6.53], "Si77": [3.55, 8.22, 9.74], "Si78": [7.74, 6.49, 7.34], "Si79": [1.84, 6.79, 1.35], "Si80": [8.65, 8.37, 9.45], "Si81": [8.77, 5.95, 0.44], "Si82": [2.97, 7.76, 3.92], "Si83": [6.52, 4.7, 1.21], "Si84": [4.6, 3.12, 10.29], "Si85": [6.26, 10.78, 5.0], "Si86": [4.7, 3.4, 5.12], "Si87": [1.82, 3.86, 1.15], "Si88": [3.39, 7.29, 6.86], "Si89": [8.44, 8.99, 4.02], "Si90": [8.8, 4.58, 2.96], "Si91": [10.44, 10.63, 9.03], "Si92": [3.3, 4.08, 7.65], "Si93": [0.54, 2.77, 9.19], "Si94": [6.69, 1.04, 2.08], "Si95": [9.17, 0.13, 5.87], "Si96": [4.92, 0.19, 9.16], "Si97": [4.42, 5.98, 3.3], "Si98": [4.96, 5.7, 8.7], "Si99": [6.57, 5.06, 5.15], "Si100": [0.39, 1.11, 0.57], "Si101": [9.43, 0.71, 2.86], "Si102": [6.05, 7.44, 0.16], "Si103": [0.29, 4.42, 3.88], "Si104": [0.62, 4.0, 6.96], "Si105": [0.92, 8.96, 0.34], "Si106": [0.73, 6.83, 5.68], "Si107": [1.29, 8.92, 7.8], "Si108": [9.85, 8.82, 6.84], "Si109": [4.48, 3.11, 2.29], "Si110": [10.15, 2.64, 4.91], "Ni111": [9.04, 2.75, 10.27]}}, "gap_in_hse06_ev": 4.63, "gap_in_r2scan_ev": 3.67, "levels": [{"charges": "+2/+1", "above_valence_edge_in_hse06_ev": 0.48, "below_conduction_edge_in_hse06_ev": 4.15, "above_valence_edge_in_r2scan_ev": -0.1}, {"charges": "+1/0", "above_valence_edge_in_hse06_ev": 2.4, "below_conduction_edge_in_hse06_ev": 2.23, "above_valence_edge_in_r2scan_ev": 1.26}], "vertical_levels": [{"from_charge": "+2", "to_charge": "+1", "above_valence_edge_in_hse06_ev": 1.4, "below_conduction_edge_in_hse06_ev": 3.23}, {"from_charge": "+1", "to_charge": "+2", "above_valence_edge_in_hse06_ev": -0.3, "below_conduction_edge_in_hse06_ev": 4.93, "notes_on_hse06": ["Here it lies within the valence band."]}, {"from_charge": "0", "to_charge": "+1", "above_valence_edge_in_hse06_ev": 0.96, "below_conduction_edge_in_hse06_ev": 3.67}], "u_by_charge_in_hse06_ev": {"+1": 1.92}, "states_in_hse06": [{"charge": "+2", "unpaired_electrons": 2, "carriers": "on or beside the defect", "lowest_of_the_charges_tried_at_fermi_levels": "below 0.48 eV", "formation_energy_in_r2scan_ev": 0.85, "correction_included_in_hse06_ev": 1.5, "bonds_of_the_added_Ni": "O at 1.94, N at 2.04, N at 2.08, N at 2.17 Å", "atoms_with_most_spin": [{"atom": "Ni111", "spin": 1.67}], "other_minima": [{"uncorrected_energy_over_this_in_hse06_ev": 0.11, "unpaired_electrons": 2}], "unpaired_electrons_tried_in_either_method": [0, 2], "starts": {"HSE06": 2, "r²SCAN": 25}, "largest_force_ev_per_angstrom": 0.014, "relaxed_positions_of_atoms_that_moved_over_0.15_angstrom": {"N2": [8.55, 8.05, 7.73], "Si72": [7.32, 10.21, 10.39], "Si95": [9.27, 0.17, 5.73], "Ni111": [7.96, -0.35, 7.86]}}, {"charge": "+1", "unpaired_electrons": 1, "carriers": "on or beside the defect", "lowest_of_the_charges_tried_at_fermi_levels": "above 0.48 eV and below 2.40 eV", "formation_energy_in_r2scan_ev": 0.75, "correction_included_in_hse06_ev": 0.46, "bonds_of_the_added_Ni": "N at 2.07, O at 2.10, N at 2.29 Å", "atoms_with_most_spin": [{"atom": "Ni111", "spin": 0.96}], "other_minima": [{"uncorrected_energy_over_this_in_hse06_ev": 0.06, "unpaired_electrons": 1}], "unpaired_electrons_tried_in_either_method": [1, 3], "starts": {"HSE06": 2, "r²SCAN": 22}, "largest_force_ev_per_angstrom": 0.027, "relaxed_positions_of_atoms_that_moved_over_0.15_angstrom": {"N2": [8.54, 8.04, 7.73], "O54": [6.56, 0.05, 8.9], "Ni111": [7.21, -1.06, 7.24]}}, {"charge": "0", "unpaired_electrons": 0, "carriers": "on or beside the defect", "lowest_of_the_charges_tried_at_fermi_levels": "above 2.40 eV", "formation_energy_in_r2scan_ev": 2.01, "bonds_of_the_added_Ni": "N at 1.75, O at 1.84, Si at 2.13 Å", "other_minima": [{"uncorrected_energy_over_this_in_hse06_ev": 0.35, "unpaired_electrons": 0}], "unpaired_electrons_tried_in_either_method": [0, 2], "starts": {"HSE06": 2, "r²SCAN": 27}, "largest_force_ev_per_angstrom": 0.039, "relaxed_positions_of_atoms_that_moved_over_0.15_angstrom": {"N4": [7.87, 3.28, 8.42], "N18": [7.07, 6.33, 0.96], "N21": [6.16, 4.02, 10.56], "N24": [7.51, 0.55, 5.77], "O47": [8.72, 4.9, 10.21], "O51": [9.46, 7.38, 10.44], "O54": [6.45, 0.02, 8.87], "Si71": [7.34, 4.47, 9.43], "Si76": [7.39, 2.17, 6.43], "Si81": [8.78, 6.09, 0.58], "Si85": [6.26, 10.69, 4.87], "Ni111": [7.16, 1.68, 8.49]}}]}